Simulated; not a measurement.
{"material": "Sn4P3", "space_group": "R-3m (166)", "method": "Plane-wave PAW DFT in our DFT code, on a perfect, fully ordered crystal, which may really be disordered, or stable only at another pressure or temperature. The main method, r²SCAN, relaxed it at 0 K within its space group, and searched its primitive cell for a lower electronic or magnetic state. Its Fermi surface is in r²SCAN, PBEsol, LAK (the meta-GGA of Lebeda, Aschebrock and Kümmel), HSE06 and r²SCAN with spin–orbit coupling, all from that structure and any moments, with no further search. Spin–orbit coupling is left out unless it's named. The interpolated bands were cut into sheets at a row of energies, for a thermal mean at 295 K, and Chambers's formula was summed over the electrons' semiclassical orbits on them, without magnetic breakdown. Except in any section on phonons, the scattering isn't calculated. Every state is assumed to have either the same mean free path λ or the same relaxation time, whose size then cancels from the weak-field Hall coefficient. In r²SCAN, PBEsol, LAK, HSE06 and r²SCAN with spin–orbit coupling the sheets are the program's coarser ones, since the run with the usual ones failed. The Hall tensors for assumed scattering in r²SCAN, PBEsol, LAK, HSE06 and r²SCAN with spin–orbit coupling, at 295 K, and any bands' parts of them, come instead from further runs, in which our own code summed the weak-field limit of Chambers's formula over the sheets' triangles, with no orbits. Those sheets were cut at the usual accuracy, though in r²SCAN, PBEsol, LAK, HSE06 and r²SCAN with spin–orbit coupling without the program's optional refinement.", "definitions": "The Hall tensor R is that of E = (R B) × J, and is negative for electrons. Its mean is a third of its trace. The Hall density is 1/|eR|, from that mean, and counts the carriers only for a single round pocket. ρλ is the resistivity times an equal path, and its mean is that of the mean conductivity. The Hall mobility is the size of the mean R over the mean resistivity, so in an anisotropic metal it mixes directions. It's left out where the anisotropy is extreme, or puts it above the mobility for every choice of axes. The ballistic conductance is per area of the named plane. x lies along a, y in the plane of a and b, and z at right angles to both.", "tests": "Our tests, as shares of a Hall tensor's largest component (or of 0.5e-10 m³/C, if that is more), for assumed scattering: in the main method, finer meshes and sheets moved about 4,000 metals' tensors at 0 K by a median 0.3%, about one in 100 by over 10%, and the worst by 56%. Our own sum over the triangles stands in for the orbits where the usual sheets failed, where ρλ differs over tenfold between directions, or where the tensors at 0 and 295 K lie very far apart. In PBEsol, VASP with BoltzTraP2 repeated 131 cells of up to 8 atoms within a median 2.5% for equal paths and 5% for equal times, though a tenth were over about 20% off, and the worst 73%. The finer settings moved the mean transverse magnetoresistance at 100 T nm by a median 0.3% of itself and up to 20%, where it's over 0.001%. HSE06's k-mesh is twice as coarse as the others', and neither it nor the phonons' meshes were tested.", "lab_check": "Our Hall coefficients missed their lab check, which was fixed beforehand for equal paths. In 15 nonmagnetic compounds at room temperature, two of them silicides and none an aluminide, the main method's differed from the measured ones by a median 59%, with one sign wrong, and 5 of 14 elements' signs were wrong too. For equal times the compounds' differed by 57%, with no sign wrong. With the phonons' own scattering they differed by 39%, with no sign wrong, in the 14 that gave a value. Most of the measurements are of films or were read off figures, and three doubtful ones were left out. Other studies of three of our worst misses, which we looked for only afterwards, differ from those used by up to tenfold and lie nearer to ours, so these figures may overstate our errors up to twofold.", "series": ["The P–Sn system: Hall coefficients"], "doubts": ["Some of these results are doubtful; see the notes after them."], "with_the_phonons'_scattering": {"method": "The linearised Boltzmann equation was solved at 295 K, at each functional's own 0 K lattice and without spin–orbit coupling, with harmonic phonons and their couplings from density-functional perturbation theory. It leaves out thermal expansion, anharmonicity, defects and all other scattering. The mean free path is ρλ over the resistivity, averaged over three axes.", "by_method": {"r²SCAN": {"Hall_coefficient_1e-10_m3_C": {"field along a": -2.74, "field along c": -2.23, "mean": -2.57}, "resistivity_uohm_cm": {"along a": 18.0, "along c": 36.1, "mean": 21.6}, "mean_free_path_nm": 9.21, "Hall_mobility_cm2_V_s": 12.0, "cell_lengths_A": [3.986, 3.986, 35.589]}}, "the_resistivity's_lab_check": "This method missed its lab check. At room temperature the main method differed from the measured phonon-limited resistivities of 10 compounds by a factor of 1.6 on average (7 too low). Studies of one compound can differ by 70%. It differed from 16 less certain values, most of which include defects' resistance, by a factor of 1.9 on average (15 too low)."}, "Hall_coefficient_at_295_K_for_assumed_scattering_1e-10_m3_C": {"r²SCAN": {"equal_mean_free_paths": {"field along a": 1.95, "field along c": 3.45, "mean": 2.45}, "equal_relaxation_times": {"field along a": -2.22, "field along c": -3.7, "mean": -2.71}}, "PBEsol": {"equal_mean_free_paths": {"field along a": 2.2, "field along c": 3.38, "mean": 2.59}, "equal_relaxation_times": {"field along a": -2.06, "field along c": -3.47, "mean": -2.53}}, "LAK": {"equal_mean_free_paths": {"field along a": 2.27, "field along c": 3.79, "mean": 2.78}, "equal_relaxation_times": {"field along a": -1.85, "field along c": -3.44, "mean": -2.38}}, "HSE06": {"equal_mean_free_paths": {"field along a": 2.65, "field along c": 4.12, "mean": 3.14}, "equal_relaxation_times": {"field along a": -1.55, "field along c": -3.6, "mean": -2.23}}, "r²SCAN with spin–orbit coupling": {"equal_mean_free_paths": {"field along a": 1.88, "field along c": 3.42, "mean": 2.39}, "equal_relaxation_times": {"field along a": -2.25, "field along c": -3.67, "mean": -2.72}}}, "its_mean_for_equal_paths": {"sign": "All 5 methods with a value have it positive, though they share that assumption.", "range_across_methods_1e-10_m3_C": 0.75, "as_percent_of_their_mean_size": 28.0, "equal_times_give_the_opposite_sign_in": ["r²SCAN", "PBEsol", "LAK", "HSE06", "r²SCAN with spin–orbit coupling"]}, "by_band_in_r²SCAN_for_equal_paths": {"about": "The bands near the Fermi level, upwards in energy, but for those with next to no part. Two that a screw axis sticks together on a face of the zone count as one.", "bands": [{"percent_of_the_conductivity": 16.4, "part_of_the_mean_Hall_coefficient_1e-10_m3_C": 2.06}, {"percent_of_the_conductivity": 30.8, "part_of_the_mean_Hall_coefficient_1e-10_m3_C": -0.709}, {"percent_of_the_conductivity": 52.8, "part_of_the_mean_Hall_coefficient_1e-10_m3_C": 1.1}]}, "magnetoresistance": {"about": "The rise of the resistivity in a field, in % and to no finer than 0.001, for equal paths. It depends only on the field times the path. A mean is over fields and currents along x, y and z. These values have no lab check.", "transverse_mean": {"r²SCAN": {"100 T nm": 4.5, "1000 T nm": 87.0}, "PBEsol": {"100 T nm": 4.7, "1000 T nm": 93.0}, "LAK": {"100 T nm": 4.2, "1000 T nm": 78.0}, "HSE06": {"100 T nm": 4.3, "1000 T nm": 83.0}, "r²SCAN with spin–orbit coupling": {"100 T nm": 4.5, "1000 T nm": 87.0}}, "longitudinal_mean": {"r²SCAN": {"100 T nm": 2.2, "1000 T nm": 42.0}, "PBEsol": {"100 T nm": 2.3, "1000 T nm": 44.0}, "LAK": {"100 T nm": 1.9, "1000 T nm": 39.0}, "HSE06": {"100 T nm": 2.0, "1000 T nm": 41.0}, "r²SCAN with spin–orbit coupling": {"100 T nm": 2.2, "1000 T nm": 42.0}}, "in_r²SCAN_at_100_T_nm": {"field along x": {"current along x": 1.9, "current along y": 3.1, "current along z": 3.0}, "field along y": {"current along x": 3.1, "current along y": 1.9, "current along z": 3.0}, "field along z": {"current along x": 7.6, "current along y": 7.6, "current along z": 2.8}}}, "Fermi_surface": {"r²SCAN": {"rho_lambda_1e-16_ohm_m2": {"along a": 17.1, "along c": 31.7, "mean": 20.2}, "mean_speed_1e5_m_s": 9.25, "ballistic_conductance_1e15_S_m2": {"(0001)": 0.268, "(10-10)": 0.403, "(11-20)": 0.417, "(10-11)": 0.401}}, "PBEsol": {"rho_lambda_1e-16_ohm_m2": {"along a": 16.2, "along c": 29.6, "mean": 19.1}, "mean_speed_1e5_m_s": 8.87, "ballistic_conductance_1e15_S_m2": {"(0001)": 0.288, "(10-10)": 0.428, "(11-20)": 0.439, "(10-11)": 0.425}}, "LAK": {"rho_lambda_1e-16_ohm_m2": {"along a": 18.4, "along c": 33.6, "mean": 21.7}, "mean_speed_1e5_m_s": 9.23, "ballistic_conductance_1e15_S_m2": {"(0001)": 0.248, "(10-10)": 0.375, "(11-20)": 0.387, "(10-11)": 0.374}}, "HSE06": {"rho_lambda_1e-16_ohm_m2": {"along a": 17.9, "along c": 32.2, "mean": 21.0}, "mean_speed_1e5_m_s": 9.69, "ballistic_conductance_1e15_S_m2": {"(0001)": 0.258, "(10-10)": 0.387, "(11-20)": 0.399, "(10-11)": 0.385}}, "r²SCAN with spin–orbit coupling": {"rho_lambda_1e-16_ohm_m2": {"along a": 17.2, "along c": 32.0, "mean": 20.3}, "mean_speed_1e5_m_s": 9.12, "ballistic_conductance_1e15_S_m2": {"(0001)": 0.266, "(10-10)": 0.402, "(11-20)": 0.415, "(10-11)": 0.399}}}, "at_0_K": {"Hall_coefficient_1e-10_m3_C": {"r²SCAN": {"equal_mean_free_paths": {"field along a": 1.94, "field along c": 3.41, "mean": 2.43}, "equal_relaxation_times": {"field along a": -2.29, "field along c": -3.79, "mean": -2.79}}}, "largest_change_of_a_component_with_finer_meshes_and_sheets_in_r²SCAN": {"equal_mean_free_paths": {"1e-10_m3_C": 0.017, "percent_of_the_largest_component": 0.5}, "equal_relaxation_times": {"1e-10_m3_C": 0.014, "percent_of_the_largest_component": 0.4}}}, "copper_calculated_likewise": {"Hall_coefficient_at_295_K_1e-10_m3_C": {"with_the_phonons'_scattering": {"r²SCAN": -0.399, "PBEsol": -0.389, "RPBE": -0.477}, "equal_mean_free_paths": {"r²SCAN": -0.357, "PBEsol": -0.358, "LAK": -0.35, "HSE06": -0.375}, "equal_relaxation_times": {"r²SCAN": -0.452, "PBEsol": -0.453, "LAK": -0.444, "HSE06": -0.472}}, "transverse_magnetoresistance_at_100_T_nm_percent": {"r²SCAN": 0.027, "PBEsol": 0.027, "LAK": 0.027, "HSE06": 0.028}}, "structure_in_r²SCAN": {"conventional_cell": {"lengths_A": [3.9857, 3.9857, 35.589], "angles_deg": [90.0, 90.0, 120.0]}, "primitive_vectors_A": [[1.9928, 1.1506, 11.863], [-1.9928, 1.1506, 11.863], [0.0, -2.3011, 11.863]], "fractional_sites": [["Sn", 0.1335, 0.1335, 0.1335], ["Sn", 0.8665, 0.8665, 0.8665], ["Sn", 0.2898, 0.2898, 0.2898], ["Sn", 0.7102, 0.7102, 0.7102], ["P", 0.0, 0.0, 0.0], ["P", 0.4289, 0.4289, 0.4289], ["P", 0.5711, 0.5711, 0.5711]]}, "notes_on_the_results": {"doubts": ["The mean Hall coefficient's sign depends on the scattering: r²SCAN's for equal paths is the opposite of that for equal times and the phonons' own scattering in r²SCAN, and so may be wrong."]}, "run_times": ["r²SCAN relaxation of the crystal, with a search for lower electronic states, in our DFT code (7 atoms): 228 s on 32 vCPUs (AMD EPYC 9755).", "r²SCAN Fermi sheets at 295 K, with their orbits in a magnetic field, in our DFT code, in which at least one calculation stopped for want of memory: 121 s on 16 vCPUs (Intel Xeon).", "r²SCAN Fermi sheets at 295 K, with their orbits in a magnetic field, in our DFT code (7 atoms): 129 s on 16 vCPUs (Intel Xeon).", "r²SCAN Fermi sheets at 0 K, with their orbits in a magnetic field, in our DFT code, 2 runs (7 atoms): 38 to 127 s each on 16 vCPUs (AMD EPYC).", "PBEsol Fermi sheets at 295 K, with their orbits in a magnetic field, in our DFT code, in which at least one calculation stopped for want of memory: 90 s on 16 vCPUs (AMD EPYC).", "PBEsol Fermi sheets at 295 K, with their orbits in a magnetic field, in our DFT code (7 atoms): 107 s on 16 vCPUs (Intel Xeon).", "LAK Fermi sheets at 295 K, with their orbits in a magnetic field, in our DFT code, in which at least one calculation stopped for want of memory: 133 s on 16 vCPUs (Intel Xeon).", "LAK Fermi sheets at 295 K, with their orbits in a magnetic field, in our DFT code (7 atoms): 45 s on 16 vCPUs (AMD EPYC).", "HSE06 Fermi sheets at 295 K, with their orbits in a magnetic field, in our DFT code, in which at least one calculation stopped for want of memory: 119 s on 16 vCPUs (AMD EPYC 9R45).", "HSE06 Fermi sheets at 295 K, with their orbits in a magnetic field, in our DFT code (7 atoms): 87 s on 16 vCPUs (AMD EPYC 9755).", "r²SCAN with spin–orbit coupling Fermi sheets at 295 K, with their orbits in a magnetic field, in our DFT code, in which at least one calculation stopped for want of memory: 156 s on 16 vCPUs (AMD EPYC).", "r²SCAN with spin–orbit coupling Fermi sheets at 295 K, with their orbits in a magnetic field, in our DFT code (7 atoms): 151 s on 16 vCPUs (AMD EPYC 9755).", "r²SCAN phonons and their Hall coefficient, in our DFT code (7 atoms): 3,485 s on 32 vCPUs (AMD EPYC).", "r²SCAN Fermi sheets at 295 K, for the sum over their triangles, in our DFT code (7 atoms): 71 s on 16 vCPUs (Intel Xeon).", "PBEsol Fermi sheets at 295 K, for the sum over their triangles, in our DFT code (7 atoms): 63 s on 16 vCPUs (AMD EPYC).", "LAK Fermi sheets at 295 K, for the sum over their triangles, in our DFT code (7 atoms): 196 s on 16 vCPUs (Intel Xeon).", "HSE06 Fermi sheets at 295 K, for the sum over their triangles, in our DFT code (7 atoms): 110 s on 16 vCPUs (AMD EPYC).", "r²SCAN with spin–orbit coupling Fermi sheets at 295 K, for the sum over their triangles, in our DFT code (7 atoms): 189 s on 16 vCPUs (Intel Xeon)."]}